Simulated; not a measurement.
{"formula": "SrAgGa2Si", "space_group": "Imm2", "property": "orbital make-up of the electronic states", "method": {"name": "r²SCAN, with Löwdin's projections of the states", "program": "our DFT code", "known_error": "In our tests on 61 crystals, our DFT code and VASP agreed within 0.05 eV on a centre and 1 point on a share nine times in ten, but another choice of orbitals often changes a share by 10 to 60% of itself, and typically moves a centre by 0.1 eV, or by 0.3 for an early metal's d and 0.7 for a metal's p."}, "notes": ["Our DFT code projects the states on free atoms' orbitals, made orthogonal by Löwdin's method, and our own script averages over energy, so counts and shares are approximate.", "A shell's centre is the mean energy of the middle 80% of its filled states, over all its element's atoms, and its marks are the means around their 10% and 90% points. Its count includes its share of the bonds, so a formally empty shell has one too.", "Energies are from the Fermi level, and states are counted down to −12 eV, or −17 for Ga 4s, Ga 4p and Si 3p. A shell may have gaps between its marks, so its centre is a mean and needn't be a level. Weight in a distant band can pull a mark far out, and the centre too.", "Densities of states are of both spins, and are converged to about 5%, except beside narrow peaks and in dips. Those at the Fermi level are averaged over about 0.1 eV, so beside a steep edge they take in its tail.", "The rest of the states lies in shells that aren't named, such as most elements' outer s, or in no orbital, as between the atoms. Most metals' empty p shells aren't projected on, so their neighbours' counts and shares take in part of that weight.", "The empty d shell of Sr is projected on for the shares, and not for the counts.", "The d shell of Sr is wide enough to take in part of the neighbours' states, so its weight at the Fermi level can be too high."], "values": {"filled_shells": {"Ag 4d": {"electrons_per_atom": 9.8, "centre_eV": -5.47, "lower_mark_eV": -6.3, "upper_mark_eV": -4.2}, "Ga 4s": {"electrons_per_atom": 1.2, "centre_eV": -6.9, "lower_mark_eV": -9.9, "upper_mark_eV": -2.4}, "Ga 4p": {"electrons_per_atom": 2.4, "centre_eV": -3.39, "lower_mark_eV": -8.1, "upper_mark_eV": -0.8}, "Si 3p": {"electrons_per_atom": 3.2, "centre_eV": -3.19, "lower_mark_eV": -6.9, "upper_mark_eV": -0.9}}, "states_at_the_fermi_level_per_eV_per_atom": 0.22, "mean_states_per_eV_per_atom_in_ranges_from_the_fermi_level": {"−1.5 to 0 eV": 0.34, "−0.3 to 0 eV": 0.26, "0 to 0.3 eV": 0.2, "0 to 1.5 eV": 0.3}, "shares_at_the_fermi_level_percent": {"Ga 4p": 37, "Sr 4d": 21, "Si 3p": 19, "Ga 4s": 7, "Ag 4d": 5, "the rest": 10}, "states_at_the_fermi_level_per_eV_per_atom_of_its_element": {"Sr 4d": 0.24, "Ag 4d": 0.056, "Ga 4s": 0.041, "Ga 4p": 0.21, "Si 3p": 0.21}}, "structure": {"cell": {"a": 4.286, "b": 4.421, "c": 10.811}, "sites": [["Sr", "2a", 0, 0, 0], ["Ag", "2b", 0, 0.5, 0.256], ["Ga", "2a", 0, 0, 0.613], ["Ga", "2b", 0, 0.5, 0.748], ["Si", "2a", 0, 0, 0.3847]], "relaxed_in": "r²SCAN", "starting_structure": "a calculated one from the Alexandria database"}, "ground_state": {"method": "r²SCAN", "program": "our DFT code", "energy_above_hull_meV_per_atom": 22, "magnetic_order": "none"}, "notes_on_the_results": {"notes": ["Within 1.5 eV of the Fermi level the density of states, per eV and atom and averaged over about 0.1 eV, is highest (0.55) at −1.40 eV. Within 1.5 eV of the Fermi level it is lowest (0.19) at +0.30 eV."]}, "run_times": {"this_property": ["Our DFT code, r²SCAN single point with density of states, 2 runs (5 atoms, 9×9×9 k-mesh, 17×17×17 k-mesh for the density of states): 26 to 27 s each on 16 vCPUs (AMD EPYC).", "Of these, the runs added for the analysis of the shells (methods run: r²SCAN) used 7.2 vCPU-minutes.", "Of these, the runs added for the analysis of the Fermi level (methods run: r²SCAN) used 6.9 vCPU-minutes.", "A calculation may also rest on runs that weren't added for it."]}}